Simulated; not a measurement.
{"formula": "Sb8Se9S3", "space_group": "P-1", "property": "point defect", "of": {"defect": "S vacancy", "site": ["S", "2i", 0.1834, 0.9383, 0.1169]}, "method": {"name": "HSE06 supercell at one k-point, with the atoms held where r²SCAN+rVV10 left them after a search in PBEsol, and corrected for its size", "program": "VASP 6.6.1, with our DFT code for the band gap and the permittivities, and pydefect 0.10.1 for the correction", "known_error": "Seven anion vacancies' levels were 0.5 eV from measured ones on average."}, "notes": ["Charges from +2 to −2 were calculated, in a supercell of 80 atoms whose images lie 12.6 Å apart. There, at one mean-value k-point, away from Γ, VASP relaxed 16 defect structures with PBEsol, and then, with r²SCAN+rVV10, the best at each charge that the defect held. A relaxation stops, often at its first step in the second functional, once it is predicted to gain under 4 meV more in the first or 8 meV in the second, and that gain is counted. One that runs out of steps may have up to 50 meV left. The size correction (after Kumagai and Oba) uses a static permittivity taken as 12 to 95 by axis. In our DFT code's perturbation theory with r²SCAN a polar vibration is too near zero in frequency to fix the permittivity, and that vibration is taken as real and very soft. Of three sites it is on the one that is lowest at a charge of +2, by 0.30 and 0.34 eV in PBEsol. Its other charges were started only there, and on another site its levels may differ.", "Only the nearest neighbours are listed, so longer bonds may be left out.", "The remaining notes are on the crystal's structure and ground state.", "Without spin–orbit coupling, a narrow gap in r²SCAN+rVV10 of a compound of Sb, Te, Hg or Tl can be too wide as well as too narrow."], "values": {"host_band_gap_eV": 1.49, "stable_charges": [2, 0, -2], "further_charges_may_be_stable": true, "transition_levels": [{"charges": "+2/0", "above_valence_band_eV": 1.01, "below_conduction_band_eV": 0.47}, {"charges": "0/-2", "above_valence_band_eV": 1.12, "below_conduction_band_eV": 0.37}]}, "structure": {"cell": {"a": 7.898, "b": 11.54, "c": 12.559, "alpha": 90.37, "beta": 108.2, "gamma": 90.02}, "sites": [["Sb", "2i", 0.0493, 0.0288, 0.3581], ["Sb", "2i", 0.1053, 0.171, 0.9699], ["Sb", "2i", 0.1381, 0.6721, 0.5292], ["Sb", "2i", 0.1985, 0.5413, 0.1464], ["Sb", "2i", 0.3139, 0.4683, 0.8601], ["Sb", "2i", 0.3562, 0.3255, 0.4668], ["Sb", "2i", 0.3852, 0.8298, 0.0282], ["Sb", "2i", 0.4452, 0.9642, 0.6465], ["Se", "2i", 0.0241, 0.306, 0.7915], ["Se", "2i", 0.0596, 0.4459, 0.3689], ["Se", "2i", 0.098, 0.6306, 0.9469], ["Se", "2i", 0.2277, 0.8086, 0.7103], ["Se", "2i", 0.2669, 0.1867, 0.2876], ["Se", "2i", 0.3109, 0.0521, 0.8715], ["Se", "2i", 0.3503, 0.8682, 0.4486], ["Se", "2i", 0.4382, 0.5566, 0.6272], ["Se", "2i", 0.4806, 0.6962, 0.2111], ["S", "2i", 0.1478, 0.1194, 0.5452], ["S", "2i", 0.1834, 0.9383, 0.1169], ["S", "2i", 0.3996, 0.382, 0.0477]], "relaxed_in": "r²SCAN+rVV10", "starting_structure": "an ordered model of a disordered alloy, made by putting other elements into a structure from the Materials Project or the Crystallography Open Database and relaxing it with the learned potential PET-OMat"}, "ground_state": {"method": "r²SCAN+rVV10", "program": "our DFT code", "energy_above_hull_meV_per_atom": 3, "magnetic_order": "none"}, "notes_on_the_results": {"notes": ["VASP then ran HSE06 on six of the defect's structures and on the perfect cell, with the atoms held. Those are the states that were stable in r²SCAN or might become so, and the hybrid hasn't tested any other charge. The valence-band top is the perfect cell's highest level, moved by r²SCAN's step from its k-point to the true top, and the gap of 1.5 eV is HSE06's by our DFT code. These values leave out spin–orbit coupling, which narrows the ground state's gap by 0.05 eV.", "As the Fermi level rises through the gap, the defect's charge goes from +2 to 0, then −2. (+2/0) lies 1.01 eV above the valence-band top and 0.47 eV below the conduction-band bottom. It takes more than one electron at once, but there the charge +1 lies 0.01 eV higher, so near that a negative U isn't shown. (0/−2) lies 1.12 eV above the valence-band top and 0.37 eV below the conduction-band bottom. It takes more than one electron at once, but there the charge −1 lies 0.06 eV higher, so near that a negative U isn't shown.", "Counting from the valence-band top, the study from r²SCAN+rVV10's energies, in the same gap, has (+2/0) at 0.85 eV; (0/−2) at 1.04 eV.", "At a charge of +2, its 2 nearest Sb (at first 2.53 Å away) move about 0.5 Å outwards. At a charge of 0, its 2 nearest Sb (at first 2.53 Å away) move about 0.15 Å inwards. At a charge of −2, one Sb atom nearby moves 1.2 Å towards the site, and then has 3 Se at 2.80 to 3.02 Å and 2 Sb at 3.17 to 3.36 Å."]}, "run_times": {"this_property": ["Our DFT code, r²SCAN single point, 2 runs (40 atoms): 44 s (12 k-points) and 79 s (40 k-points) on 4 vCPUs.", "Our DFT code, r²SCAN single point with band energies, 4 runs (40 atoms): from 21 s (20 k-points, bands at 4 k-points) to 71 s (12 k-points, bands at 29 k-points) on 16 vCPUs, summing to 3.0 min.", "Our DFT code, r²SCAN single point with band energies (40 atoms, 12 k-points, bands at 15 k-points): 45 s on 4 vCPUs (AMD EPYC 9R45).", "Our DFT code, HSE06 single point with band energies (40 atoms, 6 k-points, bands at 4 k-points): 9.2 min on 32 vCPUs (AMD EPYC).", "Our DFT code, r²SCAN DFPT Γ-point phonons, permittivity and Born charges with their ground state (40 atoms, 24 k-points, further k-points of its own for the field's response): 30 min on 16 vCPUs (AMD EPYC).", "Our DFT code, r²SCAN DFPT Γ-point phonons with their ground state (40 atoms, 84 k-points): 38 min on 16 vCPUs (AMD EPYC).", "pydefect, finite-size charge corrections, 24 runs: 2 to 7 s each on 4 vCPUs, summing to 70 s.", "Its runs, timed or not, include those on the perfect crystal, and the semilocal search for the defect's structures."]}}